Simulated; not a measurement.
{"formula": "Ti3Au2In", "space_group": "P4/mmm", "property": "relaxed structure and formation energy", "method": {"name": "r²SCAN", "program": "our DFT code", "known_error": "On alloys and other crystals with few anions or none in our tests, it missed measured formation enthalpies by 0.05 eV per atom and volumes by 1.5% on average. Its competing phases and elements may have used any of our builds. Put on one zero, their energies agreed within 0.13 meV per atom in nine of ten, but about one magnetic run in fifty ended in another state."}, "notes": ["A learned potential took the relaxation's first steps, and DFT finished it. No distortion of lower symmetry was looked for, except any that an order of spins or orbitals brings, so the crystal may be unstable against one.", "The values with spin–orbit coupling rest on a further run, with no atom moved and the spins started along c. All the others leave it out. In our tests on six compounds, our DFT code and VASP differed by 0.01 eV per atom on average in the coupling's effect on the formation energy.", "The hull is built from a list of measured and predicted phases of these elements, in the same method. Most of those were relaxed by a learned potential and then loosely by DFT, which in a few left the potential's cell as it was.", "In our tests the cohesive energies of 22 transition metals missed by 0.4 eV per atom on average, and a compound carries its elements' errors in proportion.", "The states at the Fermi level are averaged over about 0.1 eV.", "A label such as Ti1 counts that element's sites, in the structure's order.", "The formation energy is relative to ω-Ti (lower in r²SCAN than its usual form), fcc Au and tetragonal In.", "Our list of phases has no other structure of this formula, so none was compared.", "r²SCAN can give a metal moments that are too large, or that the real one lacks, and can choose the wrong order."], "caution": "Some of these results are doubtful; see the notes after them.", "values": {"formation_energy_eV_per_atom": -0.383, "energy_above_hull_meV_per_atom": 42, "cohesive_energy_eV_per_atom": 4.27, "band_gap_eV": 0.0, "states_at_fermi_level_per_eV_per_atom": 0.68, "unenhanced_sommerfeld_coefficient_mJ_per_K2_per_mol_of_atoms": 1.6, "density_g_per_cm3": 10.21, "volume_Å3_per_atom": 17.69, "magnetic_order": "antiferromagnetic", "kind_of_order_is_decided_in_this_method": false, "net_moment_μB_per_formula_unit": 0.0, "formation_energy_with_spin_orbit_eV_per_atom": -0.411, "band_gap_with_spin_orbit_eV": 0.0, "states_at_fermi_level_with_spin_orbit_per_eV_per_atom": 0.69, "dimensions_of_bonding": 3, "is_polar": false, "nearest_neighbours_Å": {"Ti–Au": 2.84, "In–In": 2.94}, "neighbours": {"Ti1": "8 Au at 2.87 Å and 4 Ti at 2.94 Å [cuboctahedron]", "Ti2": "4 Au at 2.84 Å, 4 Ti at 2.94 Å and 4 In at 3.04 Å [cuboctahedron]", "Au": "8 Ti (4 at 2.84 and 4 at 2.87 Å) and 4 Au at 2.94 Å [cuboctahedron]", "In": "4 In at 2.94 Å and 8 Ti at 3.04 Å [cuboctahedron]"}, "lowest_mixture_of_other_formulas": [{"formula": "Ti2AuIn", "space_group": "I4/mmm", "share_of_atoms": 0.667, "formation_energy_eV_per_atom": -0.399, "structure_is_from": "our own calculations"}, {"formula": "TiAu", "space_group": "Pmma", "share_of_atoms": 0.333, "formation_energy_eV_per_atom": -0.478, "structure_is_from": "the Materials Project"}], "energy_above_that_mixture_meV_per_atom": 42}, "structure": {"cell": {"a": 2.944, "c": 12.243}, "sites": [["Ti", "1a", 0, 0, 0], ["Ti", "2g", 0, 0, 0.3191], ["Au", "2h", 0.5, 0.5, 0.1611], ["In", "1d", 0.5, 0.5, 0.5]], "relaxed_in": "r²SCAN", "before_relaxation": {"source": "a calculated one from the Alexandria database", "space_group": "P4/mmm", "cell": {"a": 2.991, "c": 11.953}, "sites": [["Ti", "1a", 0, 0, 0], ["Ti", "2g", 0, 0, 0.3214], ["Au", "2h", 0.5, 0.5, 0.1615], ["In", "1d", 0.5, 0.5, 0.5]]}}, "notes_on_the_results": {"notes": ["The magnetic order is undecided, since the lowest states are too close to rank with confidence."]}, "run_times": {"relaxation_and_ground_state": ["The learned potential PET-MAD, first guess at the structure, which DFT may not use (6 atoms): 15 s on 4 vCPUs (Intel Xeon).", "Our DFT code, r²SCAN single point, 16 runs: from 6 s (6 atoms, 98 k-points, spin-polarised) to 33 s (12 atoms, 144 k-points, spin-polarised, light settings) on 4 vCPUs, summing to 5.0 min.", "Our DFT code, r²SCAN single point (12 atoms, 400 k-points, spin-polarised): 9 s on 16 vCPUs (AMD EPYC).", "Our DFT code, r²SCAN relaxation, 3 runs (6 atoms, spin-polarised): from 10 s (507 k-points, 7 steps) to 26 s (800 k-points, 4 steps) on 16 vCPUs, summing to 50 s.", "Our DFT code, r²SCAN relaxation, 2 runs (6 atoms, 324 k-points, spin-polarised, 4 steps): 10 to 15 s each on 4 vCPUs (AMD EPYC).", "Our DFT code, r²SCAN single point, 3 runs (12 atoms, 144 k-points, spin-polarised, light settings): 42 to 97 s each on 4 vCPUs, summing to 3.1 min.", "Our DFT code, r²SCAN single point with band energies (12 atoms, 400 k-points, bands at 126 k-points, spin-polarised): 23 s on 16 vCPUs (Intel Xeon).", "Our DFT code, r²SCAN single point with density of states (12 atoms, 98 k-points, 784-point k-mesh for the density of states, spin-polarised): 19 s on 16 vCPUs (Intel Xeon).", "Our DFT code, r²SCAN+SOC single point with density of states (12 atoms, 98 k-points, 784-point k-mesh for the density of states): 75 s on 16 vCPUs (Intel Xeon).", "Together these used 82 vCPU-minutes."]}}